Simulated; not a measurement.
{"formula": "TaMnNi2", "space_group": "P4/mmm", "property": "relaxed structure and formation energy", "method": {"name": "r²SCAN", "program": "dft", "known_error": "On magnetic metals in our tests, it missed measured formation enthalpies by 0.08 eV per atom and volumes by 2% on average. Its competing phases and elements may have used any of our builds. Put on one zero, their energies agreed within 0.13 meV per atom in nine of ten, but about one magnetic run in fifty ended in another state."}, "notes": ["A learned potential took the relaxation's first steps, and DFT finished it. No distortion of lower symmetry was looked for, except any that an order of spins or orbitals brings, so the crystal may be unstable against one.", "The values with spin–orbit coupling rest on a further run, with no atom moved and the spins started along c. All the others leave it out.", "The hull is built from a list of measured and predicted phases of these elements, in the same method. Most of those were relaxed by a learned potential and then loosely by DFT, which in a few left the potential's cell as it was.", "In our tests the cohesive energies of 22 transition metals missed by 0.4 eV per atom on average, and a compound carries its elements' errors in proportion.", "The states at the Fermi level are averaged over about 0.1 eV.", "The formation energy is relative to bcc Ta, antiferromagnetic δ-Mn (lower in r²SCAN than its usual form) and ferromagnetic fcc Ni.", "r²SCAN can give a metal moments that are too large, or that the real one lacks, and can choose the wrong order."], "structure": {"cell": {"a": 3.648, "c": 3.755}, "sites": [["Ta", "1a", 0, 0, 0], ["Mn", "1c", 0.5, 0.5, 0], ["Ni", "2e", 0, 0.5, 0.5]], "relaxed_in": "r²SCAN", "before_relaxation": {"source": "a calculated one from the Alexandria database", "space_group": "P4/mmm", "cell": {"a": 3.66, "c": 3.783}, "sites": [["Ta", "1a", 0, 0, 0], ["Mn", "1c", 0.5, 0.5, 0], ["Ni", "2e", 0, 0.5, 0.5]]}}, "values": {"formation_energy_eV_per_atom": -0.189, "energy_above_hull_meV_per_atom": 101, "cohesive_energy_eV_per_atom": 5.31, "band_gap_eV": 0.0, "states_at_fermi_level_per_eV_per_atom": 0.4, "unenhanced_sommerfeld_coefficient_mJ_per_K2_per_mol_of_atoms": 0.93, "density_g_per_cm3": 11.74, "volume_Å3_per_atom": 12.49, "magnetic_order": "ferromagnetic", "kind_of_order_is_decided_in_this_method": true, "net_moment_μB_per_formula_unit": 1.9, "formation_energy_with_spin_orbit_eV_per_atom": -0.194, "band_gap_with_spin_orbit_eV": 0.0, "states_at_fermi_level_with_spin_orbit_per_eV_per_atom": 0.41, "dimensions_of_bonding": 3, "is_polar": false, "nearest_neighbours_Å": {"Ni–Ni": 2.58, "Ta–Mn": 2.58}, "neighbours": {"Ta": "4 Mn at 2.58 Å and 8 Ni at 2.62 Å [cuboctahedron]", "Mn": "4 Ta at 2.58 Å and 8 Ni at 2.62 Å [cuboctahedron]", "Ni": "4 Ni at 2.58 Å, 4 Ta at 2.62 Å and 4 Mn at 2.62 Å [cuboctahedron]"}, "shortest_distances_of_other_pairs_Å": {"Ta–Ta": 3.65, "Mn–Mn": 3.65}, "lowest_mixture_of_other_formulas": [{"formula": "MnNi", "space_group": "Pm-3m", "share_of_atoms": 0.5, "formation_energy_eV_per_atom": -0.292, "structure_is_from": "the Materials Project"}, {"formula": "Ta2Ni", "space_group": "I4/mcm", "share_of_atoms": 0.3, "formation_energy_eV_per_atom": -0.253, "structure_is_from": "the Materials Project"}, {"formula": "TaNi3", "space_group": "I4/mmm", "share_of_atoms": 0.2, "formation_energy_eV_per_atom": -0.341, "structure_is_from": "the Materials Project"}], "energy_above_that_mixture_meV_per_atom": 101}, "notes_on_the_results": {"notes": ["Another structure of this formula, one built by analogy with a form of TaCoNi₂, in space group Amm2, lies 58 meV per atom above the crystal."]}, "run_times": {"relaxation_and_ground_state": ["The learned potential PET-OMat, first guess at the structure, which DFT may not use (4 atoms): 7 s on 4 vCPUs (Intel Xeon).", "r²SCAN single point, 5 runs (4 atoms, spin-polarised): from 10 s (192 k-points) to 22 s (768 k-points, light settings) on 4 vCPUs, summing to 87 s.", "r²SCAN relaxation (4 atoms, 700 k-points, spin-polarised, 5 steps): 15 s on 4 vCPUs (AMD EPYC).", "r²SCAN relaxation, 3 runs (spin-polarised): from 11 s (4 atoms, 4,056 k-points, 5 steps) to 12 s (8 atoms, 350 k-points, 5 steps) on 16 vCPUs (AMD EPYC), summing to 34 s.", "r²SCAN single point, 12 runs: from 4 s (4 atoms, 864 k-points, light settings) to 24 s (8 atoms, 432 k-points, spin-polarised, light settings) on 4 vCPUs, summing to 2.2 min.", "r²SCAN single point (16 atoms, 256 k-points, spin-polarised, light settings): 14 s on 16 vCPUs (AMD EPYC).", "r²SCAN single point with band energies (4 atoms, 4,056 k-points, bands at 370 k-points, spin-polarised): 9 s on 16 vCPUs (AMD EPYC).", "r²SCAN single point with density of states (4 atoms, 2,662 k-points, spin-polarised): 20 s on 4 vCPUs (AMD EPYC).", "r²SCAN+SOC single point with density of states (4 atoms, 2,662 k-points): 17 s on 16 vCPUs (AMD EPYC).", "Together these used 37 vCPU-minutes."]}}